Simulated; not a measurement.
{"fragment": "Al(N(CH3)2)I", "formula": "AlC2H6NI", "face": "γ-TiAl(110)", "about": "Part of a network of reactions for the thermal atomic layer deposition of TiAl on itself. The slab was cut from the crystal at rev-vdW-DF2's lattice (a = 2.808, c = 4.064 Å), and is 8.4 Å thick, with its lowest 57% of atoms held and Al outermost. Its indices are those of the usual four-atom cell, whose a is √2 times that one. In rev-vdW-DF2 it had the lowest surface energy, by only 1 to 3%, of 8 endings of 5 low-index faces that aren't polar, each in its smallest cell, at chemical potentials midway between those of the film's equilibria with its two neighbouring solids. In rev-vdW-DF2's tests of this slab with Cl, CO and an adatom, a finer k-mesh than the energies' moved an energy of adsorption by up to 0.02 eV (1.3%), a wider cell (where the site was the same) by 0.02 eV (1.4%), and more held layers by 0.09 eV (6.0%), where the percentages are of those energies' mean size. The film is taken to be this form of the crystal, though it may grow in another, or be amorphous. The clean slab has no moment in rev-vdW-DF2, but r²SCAN+rVV10 has a magnetic state that is 5 meV an atom lower, which isn't used.", "method": "Plane-wave PAW DFT. rev-vdW-DF2 made the structures and vibrations, from starts that learned potentials proposed, and r²SCAN+rVV10, optB88-vdW and RPBE are single points on those structures. optB88-vdW is close kin to rev-vdW-DF2, so their agreement shows little, and RPBE has no dispersion, so it binds large fragments too weakly. A star marks what is adsorbed. Each fragment is alone in its cell on a clean face, where a film that grows is crowded and rough. Energies are electronic, with no zero-point energy unless they say so. The slab is Al48Ti36, with its lowest 48 atoms held, in a cell of 1.37 nm² by 25 Å, with a dipole correction. Its k-mesh is 2×2 shifted for structures and 3×3 for energies, which are extrapolated from a Gaussian smearing of 0.2 eV. Each energy had a search for lower electronic states. rev-vdW-DF2's also tested for a magnet, and the other methods have spin only where it found one. Free molecules and solids were relaxed in rev-vdW-DF2 too, in cells and meshes of their own, and each method has one cutoff for them and the slab. Atoms count as bonded within 1.22 times the sum of their covalent radii plus 0.1 Å, and hollows of different stacking aren't told apart. Wavenumbers are with the slab held still, so by the reduced mass the stretch of a bond to one of its atoms is too low, by up to about half where that atom is much the lighter.", "search": "The learned potential PET-MAD relaxed 112 starts, which were made by docking it at random sites. It then tried 96 changes to the lowest. Another learned potential relaxed 144 more starts. DFT relaxed 2 of the proposed structures.", "known_errors": ["Against 9 binding energies of H, O and small molecules on Ru, Rh and Ir, derived from measurements, the mean absolute error was 0.33 eV (29% of the mean size) in rev-vdW-DF2, 0.49 (43%) in r²SCAN+rVV10, 0.33 (29%) in optB88-vdW and 0.29 (25%) in RPBE. In rev-vdW-DF2, all of them were too strong. RPBE's error is mostly that of NH₃ and two alkanes, which it binds too weakly or not at all. In rev-vdW-DF2, 7 differences between them of over 0.2 eV (0.61 on average) were 25% off, and 100% had the right sign. So rev-vdW-DF2 missed our pass mark (0.2 eV and 25%, with differences under 50% off and 85% right in sign). Trends between faces are barely tested. No measured case had a halogen, a precursor or a large ligand, or was on Mo or a compound.", "In all 26 whole reactions that were checked against tabulated enthalpies (of metal halides, carbonyls and RuO₄), all four methods put the way from the gaseous precursor to the film too far uphill, by a mean 1.6 to 1.9 eV a molecule (47% to 57% of the mean size). Their spread doesn't show this error, and how it's shared among the steps is unknown.", "A random 75 early fragments were searched again, about three times as hard and from another seed. In rev-vdW-DF2 that found a state over 0.1 eV lower (3% of a mean formation energy) in 6 of them, by at most 0.8 eV. The larger ones among them had had about 50 to 65 starts on PET-MAD, where later ones have 112."], "first_starts_that_became_something_else_on_PET-MAD": {"Al(N(CH3)2)* + I*": 3}, "formation_energy_eV": {"reaction": "Al(solid) + 2 CH4(g) + NH3(g) + HI(g) → Al(N(CH3)2)I* + 3 H2(g)", "rev-vdW-DF2": -1.49, "r²SCAN+rVV10": -1.43, "optB88-vdW": -1.7, "RPBE": -0.15, "range": "1.55 eV, 130% of their mean size (0.27 eV without RPBE)", "signs": "agree"}, "in_rev-vdW-DF2": {"bonded": "Al to 4 Al and 1 Ti; N to 1 Al", "bonds_to_the_slab_Å": {"Al1–Ti(s)": [2.6], "Al1–Al(s)": [2.72, 2.84, 2.87, 2.94], "N6–Al(s)": [2.05]}, "own_bonds_Å": {"Al1–N6": 1.96, "C2–N6": 1.48, "N6–C7": 1.48, "Al1–I11": 2.6}, "bader_charge_e": -0.72, "bader_charges_e": {"Al1": 0.9, "C2": 0.28, "N6": -1.51, "C7": 0.29, "I11": -0.71}, "work_function_eV": {"clean": 4.29, "with_it": 4.18}, "d_band_centre_of_the_bonded_atoms_when_clean_eV": 1.13, "largest_move_of_a_slab_atom_Å": 0.23, "structure_Å": "Al1 0.00 0.00 1.29; C2 -0.92 2.30 2.81; H3 -0.18 2.83 2.20; H4 -1.76 2.99 3.03; H5 -0.45 2.01 3.77; N6 -1.41 1.09 2.10; C7 -2.37 0.39 2.98; H8 -1.89 0.08 3.92; H9 -2.77 -0.51 2.47; H10 -3.23 1.04 3.21; I11 1.35 -1.04 3.26; Ti(s) 0.09 -0.07 -1.30; Al(s) 2.21 -1.47 0.03; Al(s) -2.00 -1.49 -0.06; Al(s) 2.19 1.33 0.00; Al(s) -2.07 1.38 0.19"}, "run_times": ["a search for a fragment's poses with the learned potential PET-MAD (95 atoms): 641 s on 16 vCPUs (AMD EPYC).", "relaxations with a learned potential, and not DFT (95 atoms): 26 s on one shared H100.", "rev-vdW-DF2 relaxation of a slab, 3 runs (84 to 95 atoms): 24 to 98 s each on 16 vCPUs (AMD EPYC).", "rev-vdW-DF2 single point on a slab, with a search for lower electronic states, 3 runs (84 to 95 atoms): 22 to 378 s each on 16 vCPUs (AMD EPYC).", "r²SCAN+rVV10 single point on a slab, with a search for lower electronic states, 2 runs (84 to 95 atoms): 85 to 515 s each on 16 vCPUs (AMD EPYC, Intel Xeon).", "optB88-vdW single point on a slab, with a search for lower electronic states, 2 runs (84 to 95 atoms): 35 to 47 s each on 16 vCPUs (AMD EPYC).", "RPBE single point on a slab, with a search for lower electronic states, 2 runs (84 to 95 atoms): 26 to 81 s each on 16 vCPUs (AMD EPYC, Intel Xeon).", "rev-vdW-DF2 force constants of an adsorbate by finite differences in the DFT code, 2 runs (95 atoms): 355 to 733 s each on 16 vCPUs (AMD EPYC, Intel Xeon)."]}